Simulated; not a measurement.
{"series": "Adatoms on Ta(110) with Ge in a quarter of its top layer", "what_changes": "the adatom", "about": "These values are gathered from the members' own records, and the series may have further members that aren't given here. A pair of members is compared in the methods that have both. The methods disagree on it if two put it in opposite orders, each by more than any stated margin, and it's otherwise too close to tell if one is within that margin. Signs are counted likewise. A percentage is null where the mean size is within the margin. Agreement between methods doesn't show that they're right.", "quantities": [{"quantity": "adsorption energy, in eV", "methods_and_checks": ["Plane-wave PAW in the DFT code. Sites and paths were searched on a learned potential that was corrected to each member's first method, and were converged in every semilocal one, while any hybrid's values are single points. An adsorption energy is from the clean slab and the free atom, and is negative where the atom binds. Against 26 measured adsorption energies of metal atoms, nearly all on metals, r²SCAN+rVV10's median error is 26% (0.53 eV; always guessing the measured median gives 15%), and it binds too strongly in 21. That misses our mark of 10%."], "members": [{"member": "Co", "note": "Its own record lists a doubt, and the adatom is only metastable on the surface. In r²SCAN+rVV10 its slab has a lower, reconstructed top layer, from which any adsorption energy counts.", "r²SCAN+rVV10": -4.608, "PBEsol": -5.532, "RPBE": -4.268}, {"member": "Cu", "note": "Its own record lists a doubt, and the adatom is only metastable on the surface. In r²SCAN+rVV10 its slab has a lower, reconstructed top layer, from which any adsorption energy counts.", "r²SCAN+rVV10": -3.906, "PBEsol": -3.834, "RPBE": -3.015}, {"member": "Mo", "note": "Its own record lists a doubt, and the adatom is only metastable on the surface. In r²SCAN+rVV10 its slab has a lower, reconstructed top layer, from which any adsorption energy counts.", "r²SCAN+rVV10": -4.937, "PBEsol": -5.965, "RPBE": -4.772}, {"member": "Ru", "note": "Its own record lists a doubt, and the adatom is only metastable on the surface. In r²SCAN+rVV10 its slab has a lower, reconstructed top layer, from which any adsorption energy counts.", "r²SCAN+rVV10": -6.684, "PBEsol": -7.593, "RPBE": -6.192}, {"member": "W", "note": "Its own record lists a doubt, and the adatom is only metastable on the surface. A rearranged structure has an adsorption energy of -6.85 eV in r²SCAN+rVV10. In r²SCAN+rVV10 its slab has a lower, reconstructed top layer, from which any adsorption energy counts.", "r²SCAN+rVV10": -6.504, "PBEsol": -7.291, "RPBE": -6.05}], "agreement": {"margin": 0.02, "all methods": {"on_each_member's_sign": {"agree": 5, "disagree": 0}, "on_each_pair's_order": {"agree": 10, "disagree": 0}}, "PBEsol against r²SCAN+rVV10": {"on_each_member's_sign": {"agree": 5, "disagree": 0}, "on_each_pair's_order": {"agree": 10, "disagree": 0}, "mean_difference": -0.715, "mean_absolute_difference_as_percent_of_the_mean_size": 14.0, "mean_absolute_difference_in_changes_between_members_as_percent_of_their_mean_size": 31.4}, "RPBE against r²SCAN+rVV10": {"on_each_member's_sign": {"agree": 5, "disagree": 0}, "on_each_pair's_order": {"agree": 10, "disagree": 0}, "mean_difference": 0.468, "mean_absolute_difference_as_percent_of_the_mean_size": 8.8, "mean_absolute_difference_in_changes_between_members_as_percent_of_their_mean_size": 21.5}}}, {"quantity": "barrier for hopping, in the easiest direction, in eV", "methods_and_checks": ["Plane-wave PAW in the DFT code. Sites and paths were searched on a learned potential that was corrected to each member's first method, and were converged in every semilocal one, while any hybrid's values are single points. A barrier for hopping is the highest saddle on the lowest route that was found from the adatom's lowest site to a copy of it, less that site's energy. On flat faces, mostly of metals, r²SCAN+rVV10's barriers have a median error of 26% against 87 measurements, which misses our mark of 20%. No strained, capped, alloyed or partly covered metal was among them."], "members": [{"member": "Cu", "note": "Its own record lists a doubt, and the adatom is only metastable on the surface. In r²SCAN+rVV10 its slab has a lower, reconstructed top layer, from which any adsorption energy counts.", "r²SCAN+rVV10": 0.509, "PBEsol": 0.512, "RPBE": 0.366}, {"member": "Ru", "note": "Its own record lists a doubt, and the adatom is only metastable on the surface. In r²SCAN+rVV10 its slab has a lower, reconstructed top layer, from which any adsorption energy counts.", "r²SCAN+rVV10": 1.206, "PBEsol": 1.225, "RPBE": 1.033}], "agreement": {"margin": 0.02, "all methods": {"on_each_member's_sign": {"agree": 2, "disagree": 0}, "on_each_pair's_order": {"agree": 1, "disagree": 0}}, "PBEsol against r²SCAN+rVV10": {"on_each_member's_sign": {"agree": 2, "disagree": 0}, "on_each_pair's_order": {"agree": 1, "disagree": 0}, "mean_difference": 0.011, "mean_absolute_difference_as_percent_of_the_mean_size": 1.3, "mean_absolute_difference_in_changes_between_members_as_percent_of_their_mean_size": 2.3}, "RPBE against r²SCAN+rVV10": {"on_each_member's_sign": {"agree": 2, "disagree": 0}, "on_each_pair's_order": {"agree": 1, "disagree": 0}, "mean_difference": -0.158, "mean_absolute_difference_as_percent_of_the_mean_size": 18.4, "mean_absolute_difference_in_changes_between_members_as_percent_of_their_mean_size": 4.3}}}, {"quantity": "barrier for exchange with a surface atom, in eV", "methods_and_checks": ["Plane-wave PAW in the DFT code. Sites and paths were searched on a learned potential that was corrected to each member's first method, and were converged in every semilocal one, while any hybrid's values are single points. In an exchange the adatom takes a surface atom's place, and that atom becomes the adatom. On flat faces, mostly of metals, r²SCAN+rVV10's barriers have a median error of 26% against 87 measurements, which misses our mark of 20%. No strained, capped, alloyed or partly covered metal was among them."], "members": [{"member": "Cu", "note": "Its own record lists a doubt, and the adatom is only metastable on the surface. In r²SCAN+rVV10 its slab has a lower, reconstructed top layer, from which any adsorption energy counts.", "r²SCAN+rVV10": 0.473, "PBEsol": 0.452, "RPBE": 0.414}, {"member": "Ru", "note": "Its own record lists a doubt, and the adatom is only metastable on the surface. In r²SCAN+rVV10 its slab has a lower, reconstructed top layer, from which any adsorption energy counts.", "r²SCAN+rVV10": 0.531, "PBEsol": 0.455, "RPBE": 0.429}], "agreement": {"margin": 0.02, "all methods": {"on_each_member's_sign": {"agree": 2, "disagree": 0}, "on_each_pair's_order": {"agree": 0, "disagree": 0, "too_close_to_tell": 1}}, "PBEsol against r²SCAN+rVV10": {"on_each_member's_sign": {"agree": 2, "disagree": 0}, "on_each_pair's_order": {"agree": 0, "disagree": 0, "too_close_to_tell": 1}, "mean_difference": -0.0485, "mean_absolute_difference_as_percent_of_the_mean_size": 9.7, "mean_absolute_difference_in_changes_between_members_as_percent_of_their_mean_size": 94.8}, "RPBE against r²SCAN+rVV10": {"on_each_member's_sign": {"agree": 2, "disagree": 0}, "on_each_pair's_order": {"agree": 0, "disagree": 0, "too_close_to_tell": 1}, "mean_difference": -0.0805, "mean_absolute_difference_as_percent_of_the_mean_size": 16.0, "mean_absolute_difference_in_changes_between_members_as_percent_of_their_mean_size": 74.1}}}]}